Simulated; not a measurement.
{"material": "amorphous SiO₂/largely crystalline HfO₂ with an oxide layer of 75% Ga and 25% La", "family": "dipole layers between amorphous silica and largely crystalline hafnia", "design": {"dopant": "Ga", "codopant": "La", "share": 25}, "added_cations_1e14_per_cm2": {"Ga": 5.44, "La": 1.81}, "method": "Learned potentials made this structure. NEP89 quenched the two films, and PET-MAD relaxed them, and then, with every mass set to 25 u, melted the middle of the stack at 5000 K, held it at 3200 K for 4.5 ps, cooled it to 1400 K in 9 ps and then to 100 K, and relaxed it. r²SCAN at 500 eV (PAW, Γ point, dipole correction) then relaxed it for up to 12 steps, towards 0.12 eV/Å. Atoms tagged 0 stayed where the potentials put them, and those tagged 2 moved as one body. The undoped stacks' and crystalline oxides' values were calculated beforehand in the DFT code, with the same PAW files. A threshold shift is the vacuum step of a blank, which is the same stack with a layer of HfO₂, less this stack's.", "check_against_measurements": "This method missed its check: for six elements, differences between mean shifts were 0.32 V off, where 0.25 was allowed and predicting no change gives 0.44. That supports a large change's direction, and not its size. The other quantities are unchecked. No measured shift was compared for Ga.", "limits": "There is no silicon channel, gate metal or fixed charge, and the layer was put at the interface by hand. The potentials have no explicit long-range electrostatics. PET-MAD's energies favour large dipoles more than r²SCAN's do, so it probably exaggerates differences between layers. The slab's free faces can set its gap. The melt's height is fixed by an assumed volume for each oxide, which the added thickness mostly repeats.", "note": "This is one small glass. Its step scatters from glass to glass by 0.6 to 1.2 V, depending on the layer, so only the mean of many is a prediction. A state's shares are as the DFT code divides it among the atoms, and another division would give other shares.", "zero_of_the_shifts": "The blank only adds HfO₂ to HfO₂, which should shift nothing, yet its vacuum step lies 0.26 ± 0.05 V from that of the stack with no layer, for an unknown cause. So the zero of these shifts is unsure by about that much, and those from the blank were mostly more negative than the measured ones. This layer's mean shift is negative from the blank and positive from the stack with no layer, so the calculation doesn't show which way it moves a threshold.", "threshold_shift_of_all_cells_V": {"mean": -0.151, "standard_error": 0.07, "cells": 128, "mean_from_the_stack_with_no_layer": 0.114}, "r2SCAN": {"vacuum_step_hafnia_less_silica_eV": -0.75, "slab_gap_eV": 3.918, "highest_filled_state_shares": {"O": 0.94, "Si": 0.0, "Hf": 0.05, "Ga": 0.0, "La": 0.0}, "lowest_empty_state_shares": {"O": 0.51, "Si": 0.01, "Hf": 0.35, "Ga": 0.1, "La": 0.02}, "threshold_shift_V": -0.646, "largest_force_left_eV_per_angstrom": 0.104, "dopants": {"Ga": {"effective_coordination_number": 4.09, "oxygen_bond_angstrom": 1.869, "share_of_its_oxygens_on_Si": 0.27, "share_of_its_oxygens_on_Hf": 0.68}, "La": {"effective_coordination_number": 6.4, "oxygen_bond_angstrom": 2.485, "share_of_its_oxygens_on_Si": 0.54, "share_of_its_oxygens_on_Hf": 0.38}}, "Si_O_Si_bridges": 43, "oxygens_on_one_Si": 10, "O_O_bonds": 0}, "structure_from_the_learned_potentials": {"cell_angstrom": [10.5, 10.5, 29.0], "elements": "O O Si O Si O O O O O Si Si O O O O O O O Si O O Si O O O O O Si O O O O Si O Si O Si O O Si O O O Si O O O Si O Si Si Si Si Si O O O O O O O O O Si Si Si Si O Si O Si O O O Hf O O O O O O O Hf Hf O O O O O Hf Hf O O O O O O Hf Hf O O Hf O Hf O O Hf Hf O Hf Hf O O Hf O Hf O O Hf O O O O O O Hf O Hf O O Hf O O O Hf O Hf Hf O O Hf Hf O O Ga Ga O Ga O O O O O La O O Ga Ga La O O O Ga", "tags": "11101100100001111100010011001010101110101001101101000000001100000111111121221212111222211121221111211111122112211222122221212222112211121122211211111111111111111111", "positions_angstrom": [[2.163, 3.367, 11.842], [10.235, 4.679, 9.66], [1.904, 0.568, 9.644], [2.556, 7.418, 8.836], [10.168, 1.123, 11.64], [6.475, 1.939, 13.636], [2.048, 0.667, 8.009], [3.734, 3.728, 6.076], [1.685, 9.506, 9.971], [0.396, 8.59, 7.792], [4.088, 7.032, 8.486], [5.14, 9.681, 6.957], [4.251, 5.845, 7.399], [10.488, 1.673, 13.169], [5.495, 10.429, 12.316], [8.148, 4.165, 12.749], [0.166, 7.344, 10.017], [0.854, 5.62, 11.831], [7.866, 5.01, 7.687], [4.957, 4.532, 6.76], [5.914, 10.472, 8.159], [8.207, 0.046, 9.406], [1.022, 4.642, 8.65], [4.654, 8.32, 7.696], [6.53, 1.648, 10.736], [6.449, 8.908, 10.352], [7.579, 8.41, 7.988], [7.849, 2.363, 8.426], [10.178, 5.547, 16.749], [9.134, 9.117, 5.915], [9.806, 10.065, 11.858], [1.551, 3.405, 7.738], [7.22, 4.235, 10.074], [1.189, 8.236, 9.14], [2.661, 1.209, 13.295], [10.223, 5.963, 10.7], [4.924, 7.885, 12.165], [7.139, 3.821, 8.506], [3.546, 5.641, 11.885], [9.204, 5.132, 5.544], [2.227, 4.883, 11.332], [6.347, 9.361, 5.882], [3.873, 10.435, 6.284], [2.256, 4.914, 9.692], [6.098, 8.989, 11.94], [7.524, 7.031, 5.8], [6.223, 5.706, 11.96], [0.664, 1.322, 10.364], [2.306, 0.413, 6.426], [3.12, 1.168, 10.536], [7.704, 5.474, 6.138], [7.001, 9.549, 8.982], [0.225, 5.644, 5.931], [2.143, 3.384, 6.196], [7.676, 8.526, 6.362], [5.615, 3.677, 7.977], [6.231, 4.824, 5.732], [2.024, 1.841, 5.692], [4.888, 6.6, 9.818], [8.939, 2.012, 11.046], [0.423, 7.21, 5.475], [0.58, 5.734, 7.525], [1.295, 9.807, 5.76], [1.266, 4.502, 5.367], [0.193, 8.676, 6.2], [4.869, 6.447, 11.43], [7.579, 4.921, 11.472], [7.908, 1.56, 9.88], [8.721, 6.123, 11.281], [5.838, 1.513, 12.196], [4.573, 2.506, 12.129], [3.052, 2.014, 11.956], [9.153, 6.875, 21.798], [7.07, 1.874, 16.26], [7.403, 9.628, 23.572], [5.656, 8.339, 23.192], [2.522, 7.368, 18.964], [2.158, 4.355, 21.609], [0.2, 3.027, 19.65], [3.907, 1.945, 23.631], [0.571, 6.899, 16.573], [6.856, 4.934, 15.132], [4.522, 3.366, 15.624], [9.159, 3.096, 23.196], [0.405, 0.511, 22.098], [5.661, 4.347, 21.612], [0.409, 1.945, 23.625], [7.677, 3.333, 19.313], [0.468, 0.31, 19.855], [7.509, 5.658, 20.042], [9.154, 8.34, 23.191], [7.244, 9.783, 16.036], [3.9, 9.629, 23.566], [7.404, 7.188, 23.619], [5.338, 2.887, 18.439], [9.093, 1.124, 18.244], [3.847, 1.235, 16.54], [7.229, 0.356, 19.976], [7.405, 5.756, 22.092], [7.168, 1.726, 18.284], [3.958, 5.288, 19.912], [1.894, 9.748, 15.126], [5.634, 9.529, 19.421], [3.856, 10.295, 19.909], [1.89, 9.127, 19.538], [3.902, 7.19, 23.618], [3.905, 4.385, 23.564], [1.914, 4.34, 19.384], [0.614, 1.593, 18.208], [0.401, 9.631, 23.563], [3.903, 5.758, 22.092], [0.307, 8.786, 16.157], [0.308, 4.411, 17.715], [7.409, 1.943, 23.633], [3.906, 0.511, 22.104], [0.407, 4.386, 23.56], [3.883, 6.528, 17.844], [5.659, 9.598, 21.614], [2.156, 6.878, 21.794], [5.659, 3.094, 23.199], [2.158, 1.626, 21.81], [5.378, 10.208, 15.248], [5.655, 6.872, 21.802], [7.384, 8.328, 19.11], [2.152, 9.601, 21.608], [9.157, 4.35, 21.609], [2.158, 3.097, 23.194], [5.658, 1.622, 21.817], [3.593, 9.85, 16.357], [0.456, 5.619, 20.03], [9.156, 1.626, 21.812], [7.407, 0.508, 22.105], [4.491, 8.631, 17.754], [9.822, 8.327, 14.464], [0.567, 1.64, 16.068], [2.154, 8.342, 23.188], [9.177, 9.326, 17.179], [5.888, 4.518, 19.542], [0.404, 5.76, 22.087], [7.41, 4.384, 23.567], [9.149, 9.601, 21.612], [9.311, 4.58, 19.467], [9.115, 9.649, 19.306], [0.406, 7.19, 23.614], [1.763, 9.929, 17.641], [5.141, 5.082, 15.48], [7.383, 7.01, 17.808], [8.867, 5.895, 17.76], [3.768, 2.931, 17.372], [7.215, 7.788, 16.096], [6.308, 10.435, 17.743], [8.393, 0.157, 14.655], [7.384, 8.585, 12.874], [9.638, 4.983, 15.341], [8.632, 2.744, 14.572], [5.853, 5.93, 18.031], [3.035, 4.692, 17.64], [1.304, 1.046, 14.491], [8.961, 9.519, 13.332], [8.142, 6.43, 14.148], [2.421, 2.454, 18.609], [0.041, 8.36, 19.445], [4.105, 6.484, 15.842], [5.444, 1.712, 15.267]]}, "structure_after_r2SCAN": {"cell_angstrom": [10.5, 10.5, 29.0], "elements": "O O Si O Si O O O O O Si Si O O O O O O O Si O O Si O O O O O Si O O O O Si O Si O Si O O Si O O O Si O O O Si O Si Si Si Si Si O O O O O O O O O Si Si Si Si O Si O Si O O O Hf O O O O O O O Hf Hf O O O O O Hf Hf O O O O O O Hf Hf O O Hf O Hf O O Hf Hf O Hf Hf O O Hf O Hf O O Hf O O O O O O Hf O Hf O O Hf O O O Hf O Hf Hf O O Hf Hf O O Ga Ga O Ga O O O O O La O O Ga Ga La O O O Ga", "tags": "11101100100001111100010011001010101110101001101101000000001100000111111121221212111222211121221111211111122112211222122221212222112211121122211211111111111111111111", "positions_angstrom": [[2.1, 3.386, 11.816], [10.214, 4.666, 9.636], [1.875, 0.564, 9.619], [2.556, 7.418, 8.836], [10.14, 1.083, 11.513], [6.449, 1.936, 13.42], [2.048, 0.667, 8.009], [3.734, 3.728, 6.076], [1.679, 9.507, 9.976], [0.396, 8.59, 7.792], [4.088, 7.032, 8.486], [5.14, 9.681, 6.957], [4.251, 5.845, 7.399], [10.537, 1.6, 13.012], [5.334, 10.481, 12.134], [8.15, 4.188, 12.619], [0.163, 7.338, 9.997], [0.779, 5.618, 11.817], [7.866, 5.01, 7.687], [4.957, 4.532, 6.76], [5.914, 10.472, 8.159], [8.23, 0.027, 9.366], [1.022, 4.642, 8.65], [4.654, 8.32, 7.696], [6.478, 1.62, 10.573], [6.423, 8.896, 10.325], [7.579, 8.41, 7.988], [7.849, 2.363, 8.426], [10.15, 5.504, 16.456], [9.134, 9.117, 5.915], [9.767, 10.025, 11.674], [1.551, 3.405, 7.738], [7.13, 4.253, 10.051], [1.189, 8.236, 9.14], [2.78, 1.296, 13.276], [10.179, 5.964, 10.659], [4.82, 7.924, 12.121], [7.139, 3.821, 8.506], [3.488, 5.668, 11.894], [9.204, 5.132, 5.544], [2.172, 4.909, 11.338], [6.347, 9.361, 5.882], [3.873, 10.435, 6.284], [2.233, 4.94, 9.697], [5.984, 9.034, 11.886], [7.524, 7.031, 5.8], [6.184, 5.755, 11.95], [0.587, 1.33, 10.216], [2.306, 0.413, 6.426], [3.054, 1.194, 10.515], [7.704, 5.474, 6.138], [7.001, 9.549, 8.982], [0.225, 5.644, 5.931], [2.143, 3.384, 6.196], [7.676, 8.526, 6.362], [5.615, 3.677, 7.977], [6.231, 4.824, 5.732], [2.024, 1.841, 5.692], [4.873, 6.584, 9.816], [8.882, 1.995, 11.03], [0.423, 7.21, 5.475], [0.58, 5.734, 7.525], [1.295, 9.807, 5.76], [1.266, 4.502, 5.367], [0.193, 8.676, 6.2], [4.809, 6.468, 11.426], [7.524, 4.971, 11.404], [7.902, 1.533, 9.832], [8.654, 6.173, 11.169], [5.766, 1.544, 12.012], [4.567, 2.619, 11.924], [3.05, 2.081, 11.9], [9.049, 6.817, 21.444], [6.973, 1.844, 15.994], [7.3, 9.57, 23.218], [5.552, 8.281, 22.838], [2.422, 7.308, 18.593], [2.054, 4.297, 21.254], [0.105, 2.98, 19.348], [3.803, 1.887, 23.276], [0.55, 6.851, 16.309], [6.827, 4.869, 14.949], [4.449, 3.305, 15.312], [9.056, 3.038, 22.842], [0.301, 0.453, 21.743], [5.557, 4.289, 21.257], [0.305, 1.887, 23.271], [7.573, 3.297, 18.988], [0.374, 0.242, 19.532], [7.405, 5.628, 19.67], [9.05, 8.282, 22.836], [7.179, 9.742, 15.735], [3.797, 9.571, 23.212], [7.301, 7.129, 23.264], [5.227, 2.828, 18.132], [8.99, 1.097, 17.94], [3.751, 1.168, 16.244], [7.109, 0.301, 19.641], [7.301, 5.698, 21.738], [7.056, 1.673, 18.004], [3.866, 5.256, 19.557], [1.822, 9.688, 14.822], [5.528, 9.46, 19.076], [3.754, 10.239, 19.551], [1.806, 9.057, 19.2], [3.798, 7.131, 23.264], [3.801, 4.326, 23.21], [1.814, 4.299, 19.044], [0.522, 1.548, 17.925], [0.297, 9.572, 23.208], [3.8, 5.7, 21.738], [0.263, 8.743, 15.946], [0.243, 4.339, 17.403], [7.305, 1.885, 23.279], [3.802, 0.453, 21.75], [0.303, 4.328, 23.205], [3.788, 6.468, 17.478], [5.555, 9.54, 21.259], [2.052, 6.82, 21.44], [5.556, 3.035, 22.844], [2.054, 1.567, 21.456], [5.314, 10.165, 14.937], [5.551, 6.813, 21.448], [7.283, 8.277, 18.808], [2.049, 9.543, 21.254], [9.054, 4.292, 21.254], [2.054, 3.039, 22.84], [5.554, 1.564, 21.462], [3.542, 9.786, 16.012], [0.346, 5.574, 19.687], [9.052, 1.568, 21.458], [7.303, 0.45, 21.751], [4.414, 8.562, 17.41], [9.767, 8.297, 14.253], [0.485, 1.606, 15.828], [2.05, 8.283, 22.833], [9.085, 9.287, 16.876], [5.785, 4.465, 19.196], [0.3, 5.702, 21.732], [7.306, 4.326, 23.212], [9.045, 9.543, 21.257], [9.216, 4.516, 19.13], [9.015, 9.601, 18.978], [0.302, 7.132, 23.26], [1.688, 9.876, 17.316], [5.095, 5.001, 15.197], [7.301, 6.928, 17.55], [8.806, 5.843, 17.421], [3.665, 2.867, 17.049], [7.131, 7.75, 15.854], [6.22, 10.373, 17.411], [8.377, 0.185, 14.437], [7.256, 8.661, 12.842], [9.64, 4.945, 15.043], [8.614, 2.725, 14.396], [5.754, 5.862, 17.677], [2.944, 4.63, 17.285], [1.311, 1.003, 14.314], [8.924, 9.509, 13.153], [8.079, 6.431, 14.001], [2.327, 2.412, 18.3], [-0.051, 8.316, 19.052], [4.057, 6.425, 15.489], [5.362, 1.664, 14.992]]}, "run_times": ["melt and quench of 2 cells with the learned potential PET-MAD, 64 runs (164 atoms): 2,254 to 5,695 s each on 4 vCPUs (AMD EPYC, Intel Xeon).", "r²SCAN relaxation, 128 runs (164 atoms): 129 to 1,368 s each on 16 vCPUs (AMD EPYC, Intel Xeon).", "HSE06 single point, 4 runs (164 atoms): 398 to 776 s each on 16 vCPUs (AMD EPYC)."]}